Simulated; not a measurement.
{"formula": "Y2NiAu3Ga4", "space_group": "P-4m2", "property": "Bader charges", "method": {"name": "r²SCAN, with Bader's analysis of the density", "program": "our DFT code", "known_error": "In our tests on over 100 crystals, our DFT code's and VASP's mean charges of an element differed by 0.01 e in the median, and by about 0.3 e at most, in perchlorates, where our DFT code's match a calculation with all the electrons."}, "notes": ["Sites are numbered by element in the order of the structure's list, and are given only where an element's atoms differ by 0.05 e or more.", "A Bader charge is not an oxidation state: in a salt it's usually smaller, and in an alloy it also counts how the atoms share the space.", "Our own script averages the atoms' charges, and gives any maximum of the density on a bond between two like atoms of a non-metal or metalloid to those atoms.", "Electrons between the atoms, as in an electride, count as an atom's unless the density has a maximum there.", "The values leave out spin–orbit coupling."], "structure": {"cell": {"a": 4.17, "c": 10.766}, "sites": [["Y", "2g", 0, 0.5, 0.2382], ["Ni", "1a", 0, 0, 0], ["Au", "1b", 0.5, 0.5, 0], ["Au", "2g", 0, 0.5, 0.6436], ["Ga", "1c", 0.5, 0.5, 0.5], ["Ga", "1d", 0, 0, 0.5], ["Ga", "2g", 0, 0.5, 0.8749]], "relaxed_in": "r²SCAN", "starting_structure": "a calculated one from the Alexandria database"}, "values": {"mean_charges_e": {"Y": 1.81, "Ni": -0.39, "Au": -1.38, "Ga": 0.23}, "charges_of_unlike_sites_e": {"Au1": -1.17, "Au2": -1.49, "Ga1": 0.37, "Ga2": 0.37, "Ga3": 0.09}, "mean_basin_volumes_Å3": {"Y": 16.2, "Ni": 15.9, "Au": 25.5, "Ga": 15.6}}, "ground_state": {"method": "r²SCAN", "program": "our DFT code", "energy_above_hull_meV_per_atom": 64, "magnetic_order": "none"}, "run_times": {"this_property": ["Our DFT code, r²SCAN single point with Bader charges (10 atoms, 486 k-points): 54 s on 4 vCPUs (AMD EPYC)."]}}